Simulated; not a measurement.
{"formula": "MgAl6O10", "space_group": "Cm", "property": "band gap", "method": {"name": "HSE06, without phonons or spin–orbit coupling, but for the values that name the coupling", "program": "dft"}, "notes": ["Whether the gap is direct is left open, since the calculated cell is nearly 5 copies of a smaller one, whose bands it folds together."], "caution": "The crystal's structure or ground state is in some doubt; see the notes after the results.", "structure": {"cell": {"a": 9.772, "b": 5.668, "c": 23.122, "beta": 98.43}, "sites": [["Mg", "2a", 0.0014, 0, 0], ["Mg", "2a", 0.0565, 0, 0.1552], ["Mg", "2a", 0.4064, 0, 0.2056], ["Mg", "2a", 0.6505, 0, 0.9487], ["Al", "2a", 0.1205, 0, 0.8731], ["Al", "2a", 0.1471, 0, 0.3892], ["Al", "2a", 0.1929, 0, 0.6063], ["Al", "2a", 0.2476, 0, 0.7504], ["Al", "2a", 0.3262, 0, 0.9753], ["Al", "2a", 0.4649, 0, 0.3614], ["Al", "2a", 0.5103, 0, 0.578], ["Al", "2a", 0.5286, 0, 0.0781], ["Al", "2a", 0.6003, 0, 0.8072], ["Al", "2a", 0.7314, 0, 0.1799], ["Al", "2a", 0.7262, 0, 0.6832], ["Al", "2a", 0.8044, 0, 0.4115], ["Al", "2a", 0.8566, 0, 0.5557], ["Al", "2a", 0.9334, 0, 0.2834], ["Al", "4b", 0.0799, 0.2503, 0.484], ["Al", "4b", 0.1841, 0.2521, 0.283], ["Al", "4b", 0.2792, 0.2495, 0.0781], ["Al", "4b", 0.3751, 0.2547, 0.8732], ["Al", "4b", 0.4724, 0.2554, 0.6842], ["O", "2a", 0.0705, 0, 0.7211], ["O", "2a", 0.088, 0, 0.2428], ["O", "2a", 0.1643, 0, 0.5293], ["O", "2a", 0.196, 0, 0.0321], ["O", "2a", 0.2768, 0, 0.3326], ["O", "2a", 0.2748, 0, 0.8282], ["O", "2a", 0.3776, 0, 0.1225], ["O", "2a", 0.3814, 0, 0.6306], ["O", "2a", 0.4546, 0, 0.924], ["O", "2a", 0.494, 0, 0.4364], ["O", "2a", 0.5704, 0, 0.7256], ["O", "2a", 0.6024, 0, 0.2367], ["O", "2a", 0.6694, 0, 0.5311], ["O", "2a", 0.6815, 0, 0.0366], ["O", "2a", 0.7765, 0, 0.8329], ["O", "2a", 0.7836, 0, 0.3305], ["O", "2a", 0.8623, 0, 0.1289], ["O", "2a", 0.8739, 0, 0.6348], ["O", "2a", 0.972, 0, 0.9168], ["O", "2a", 0.9913, 0, 0.4322], ["O", "4b", 0.026, 0.2492, 0.8327], ["O", "4b", 0.0377, 0.2356, 0.3307], ["O", "4b", 0.1152, 0.2722, 0.6317], ["O", "4b", 0.1391, 0.2776, 0.1289], ["O", "4b", 0.2163, 0.2502, 0.4307], ["O", "4b", 0.2349, 0.219, 0.9241], ["O", "4b", 0.3254, 0.2776, 0.2368], ["O", "4b", 0.3197, 0.2502, 0.7209], ["O", "4b", 0.4214, 0.2247, 0.032], ["O", "4b", 0.4408, 0.2498, 0.5326]], "relaxed_in": "r²SCAN", "starting_structure": "a calculated one from the Materials Project"}, "values": {"band_gap_eV": 5.53, "gap_type": null, "least_direct_gap_eV": null, "band_gap_with_spin_orbit_eV": 5.54}, "ground_state": {"method": "r²SCAN", "program": "dft", "energy_above_hull_meV_per_atom": 38, "band_gap_eV": 4.5, "magnetic_order": "none"}, "notes_on_the_results": {"notes": ["The gap with spin–orbit coupling is HSE06's, plus the 0.01 eV that the coupling adds to the gap in r²SCAN on this structure.", "The remaining notes are on the crystal's structure and ground state.", "Learned potentials relaxed some other structures of this formula and put them higher, and DFT didn't calculate them, so one may still be lower."], "on_the_method": {"known_error": "In our tests on crystals other than halides to which it gave 4 to 6 eV, HSE06 missed 14 measured band gaps by 0.4 eV on average, nearly always too narrow, and 28 edges of absorption by as much, either way."}}, "run_times": {"this_property": ["HSE06 single point with band energies (68 atoms, 12 k-points, bands at 3 k-points): 1.9 min on 16 vCPUs (Intel Xeon).", "r²SCAN+SOC single point with band energies (68 atoms, 16 k-points, with a search for the band edges over many further k-points): 4.2 min on 16 vCPUs (AMD EPYC).", "Together these used 97 vCPU-minutes.", "Of these, the runs added for a study of the band edges with spin–orbit coupling (methods run: r²SCAN+SOC) used 66 vCPU-minutes.", "A calculation may also rest on runs that weren't added for it."]}}